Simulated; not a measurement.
{"formula": "Ca4Ni2RuC5", "space_group": "C2/m", "property": "a calculation that gave no result", "of": {"calculation": "magnetocrystalline anisotropy", "settings": {"functional": "r2SCAN", "self-consistent": false}}, "method": {"name": "magnetocrystalline anisotropy, for the crystal as relaxed in r²SCAN", "program": "dft"}, "caution": "The crystal's structure or ground state is in some doubt; see the notes after the results.", "structure": {"cell": {"a": 11.036, "b": 3.902, "c": 9.69, "beta": 112.6}, "sites": [["Ca", "4i", 0.1, 0, 0.3946], ["Ca", "4i", 0.253, 0, 0.8374], ["Ni", "4i", 0.4593, 0, 0.166], ["Ru", "2a", 0, 0, 0], ["C", "2b", 0, 0.5, 0], ["C", "4i", 0.3276, 0, 0.3919], ["C", "4i", 0.3978, 0, 0.312]], "relaxed_in": "r²SCAN", "starting_structure": "a calculated one, made by putting other elements into a structure from the Materials Project or the Crystallography Open Database and relaxing it with the learned potential PET-OMat"}, "ground_state": {"method": "r²SCAN", "program": "dft", "energy_above_hull_meV_per_atom": 40, "magnetic_order": "ferromagnetic", "kind_of_order_is_decided_in_this_method": false}, "notes_on_the_results": {"notes": ["The anisotropy is not settled, since the spins' response to spin–orbit coupling could not be solved.", "The remaining notes are on the crystal's structure and ground state.", "The magnetic order is undecided, since the lowest states are too close to rank with confidence. DFT often gives a metal weak moments that the real one lacks, so this one's may not be real."]}, "run_times": {"this_calculation": ["r²SCAN single point with force-theorem magnetic anisotropy, stopped by an error (12 atoms, 240 k-points, spin-polarised): 46 s on 16 vCPUs (AMD EPYC)."]}}